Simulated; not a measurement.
{"formula": "Sc14HfAl", "space_group": "Amm2", "property": "relaxed structure and formation energy", "method": {"name": "r²SCAN", "program": "dft", "known_error": "On alloys and other crystals with few anions or none in our tests, it missed measured formation enthalpies by 0.05 eV per atom and volumes by 1.5% on average. Its competing phases and elements may have used any of our builds. Put on one zero, their energies agreed within 0.13 meV per atom in nine of ten, but about one magnetic run in fifty ended in another state."}, "notes": ["A learned potential took the relaxation's first steps, and DFT finished it. No distortion of lower symmetry was looked for, except any that an order of spins or orbitals brings, so the crystal may be unstable against one.", "The values with spin–orbit coupling rest on a further run, with no atom moved and the spins started along c. All the others leave it out.", "The hull is built from a list of measured and predicted phases of these elements, in the same method. Most of those were relaxed by a learned potential and then loosely by DFT, which in a few left the potential's cell as it was.", "In our tests the cohesive energies of 22 transition metals missed by 0.4 eV per atom on average, and a compound carries its elements' errors in proportion.", "The states at the Fermi level are averaged over about 0.1 eV.", "A label such as Sc1 counts that element's sites, in the structure's order.", "The formation energy is relative to hcp Sc (ferromagnetic in r²SCAN, unlike the real metal; the moments lower that metal by about 40 meV per Sc atom), hcp Hf and fcc Al.", "Our list of phases has no other structure of this formula, so none was compared.", "r²SCAN can give a metal moments that are too large, or that the real one lacks, and can choose the wrong order."], "caution": "Some of these results are doubtful; see the notes after them.", "structure": {"cell": {"a": 9.95, "b": 7.661, "c": 10.083}, "sites": [["Sc", "2a", 0, 0, 0], ["Sc", "2a", 0, 0, 0.4476], ["Sc", "4c", 0.2293, 0, 0.2203], ["Sc", "4c", 0.2794, 0, 0.6539], ["Sc", "4d", 0, 0.2033, 0.7201], ["Sc", "4e", 0.5, 0.2092, 0.156], ["Sc", "8f", 0.2604, 0.2102, 0.9351], ["Hf", "2b", 0.5, 0, 0.423], ["Al", "2b", 0.5, 0, 0.8774]], "relaxed_in": "r²SCAN", "before_relaxation": {"source": "a calculated one from the Alexandria database", "space_group": "Amm2", "cell": {"a": 9.867, "b": 7.661, "c": 10.008}, "sites": [["Sc", "2a", 0, 0, 0], ["Sc", "2a", 0, 0, 0.4504], ["Sc", "4c", 0.2287, 0, 0.2232], ["Sc", "4c", 0.2787, 0, 0.6584], ["Sc", "4d", 0, 0.2012, 0.7203], ["Sc", "4e", 0.5, 0.2082, 0.1615], ["Sc", "8f", 0.2607, 0.2093, 0.9401], ["Hf", "2b", 0.5, 0, 0.4277], ["Al", "2b", 0.5, 0, 0.8826]]}}, "values": {"formation_energy_eV_per_atom": 0.005, "energy_above_hull_meV_per_atom": 80, "cohesive_energy_eV_per_atom": 4.14, "band_gap_eV": 0.0, "states_at_fermi_level_per_eV_per_atom": 0.95, "unenhanced_sommerfeld_coefficient_mJ_per_K2_per_mol_of_atoms": 2.25, "density_g_per_cm3": 3.61, "volume_Å3_per_atom": 24.02, "magnetic_order": "ferrimagnetic", "kind_of_order_is_decided_in_this_method": false, "net_moment_μB_per_formula_unit": 1.34, "formation_energy_with_spin_orbit_eV_per_atom": 0.004, "band_gap_with_spin_orbit_eV": 0.0, "states_at_fermi_level_with_spin_orbit_per_eV_per_atom": 0.98, "dimensions_of_bonding": 3, "is_polar": true, "nearest_neighbours_Å": {"Sc–Al": 2.93, "Sc–Sc": 3.11, "Sc–Hf": 3.13}, "neighbours": {"Sc1": "10 Sc (4 at 3.12, 4 at 3.18 and 2 at 3.22 Å)", "Sc2": "12 Sc at 3.16 to 3.47 Å", "Sc3": "10 Sc at 3.12 to 3.31 Å and 1 Hf at 3.38 Å", "Sc4": "9 Sc at 3.13 to 3.47 Å, 1 Al at 3.15 Å and 1 Hf at 3.20 Å", "Sc5": "11 Sc at 3.11 to 3.38 Å", "Sc6": "9 Sc (7 at 3.13 to 3.26 and 2 at 3.74 Å), 2 Hf at 3.13 and 3.24 Å and 2 Al at 3.15 and 3.23 Å", "Sc7": "1 Al at 2.93 Å, 10 Sc at 3.12 to 3.74 Å and 1 Hf at 3.26 Å", "Hf": "12 Sc at 3.13 to 3.38 Å", "Al": "10 Sc (4 at 2.93, 4 at 3.15 and 2 at 3.23 Å)"}, "shortest_distances_of_other_pairs_Å": {"Hf–Al": 3.86}, "lowest_mixture_of_other_formulas": [{"formula": "Sc", "share_of_atoms": 0.675}, {"formula": "Sc3Al", "space_group": "P6_3/mmc", "share_of_atoms": 0.25, "formation_energy_eV_per_atom": -0.295, "structure_is_from": "the Materials Project"}, {"formula": "ScHf5", "space_group": "P-62m", "share_of_atoms": 0.075, "formation_energy_eV_per_atom": -0.006, "structure_is_from": "the Materials Project"}], "energy_above_that_mixture_meV_per_atom": 80}, "notes_on_the_results": {"notes": ["The magnetic order is undecided, since the lowest states are too close to rank with confidence."]}, "run_times": {"relaxation_and_ground_state": ["The learned potential PET-MAD, first guess at the structure, which DFT may not use (16 atoms): 19 s on 4 vCPUs (AMD EPYC).", "r²SCAN single point, 2 runs (16 atoms): 49 s (144 k-points, light settings) and 1.8 min (32 k-points, spin-polarised) on 4 vCPUs (Intel Xeon).", "r²SCAN single point, 63 runs (spin-polarised): from 25 s (16 atoms, 144 k-points, light settings) to 6.8 min (32 atoms, 72 k-points, light settings) on 16 vCPUs, summing to 2.0 h.", "r²SCAN relaxation, 2 runs (spin-polarised): 97 s (32 atoms, 54 k-points, 6 steps) and 1.8 min (16 atoms, 96 k-points, 10 steps) on 16 vCPUs (AMD EPYC).", "r²SCAN single point with band energies (16 atoms, 240 k-points, bands at 195 k-points, spin-polarised): 3.2 min on 16 vCPUs (AMD EPYC).", "r²SCAN single point with density of states (16 atoms, 63 k-points, 504-point k-mesh for the density of states, spin-polarised): 59 s on 16 vCPUs (AMD EPYC).", "r²SCAN+SOC single point with density of states (16 atoms, 63 k-points, 504-point k-mesh for the density of states): 3.9 min on 16 vCPUs (AMD EPYC).", "Together these used 35 vCPU-hours."]}}